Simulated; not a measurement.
{"formula": "V2MoRu5", "space_group": "Fmm2", "property": "relaxed structure and formation energy", "method": {"name": "r²SCAN", "program": "dft", "known_error": "On alloys and other crystals with few anions or none in our tests, it missed measured formation enthalpies by 0.05 eV per atom and volumes by 1.5% on average. Its competing phases and elements may have used any of our builds. Put on one zero, their energies agreed within 0.13 meV per atom in nine of ten, but about one magnetic run in fifty ended in another state."}, "notes": ["A learned potential took the relaxation's first steps, and DFT finished it. No distortion of lower symmetry was looked for, except any that an order of spins or orbitals brings, so the crystal may be unstable against one.", "The hull is built from a list of measured and predicted phases of these elements, in the same method. Most of those were relaxed by a learned potential and then loosely by DFT, which in a few left the potential's cell as it was.", "In our tests the cohesive energies of 22 transition metals missed by 0.4 eV per atom on average, and a compound carries its elements' errors in proportion.", "The states at the Fermi level are averaged over about 0.1 eV.", "A label such as Ru1 counts that element's sites, in the structure's order.", "The formation energy is relative to bcc V, bcc Mo and hcp Ru.", "Our list of phases has no other structure of this formula, so none was compared."], "values": {"formation_energy_eV_per_atom": -0.112, "energy_above_hull_meV_per_atom": 95, "cohesive_energy_eV_per_atom": 5.92, "band_gap_eV": 0.0, "states_at_fermi_level_per_eV_per_atom": 0.89, "unenhanced_sommerfeld_coefficient_mJ_per_K2_per_mol_of_atoms": 2.11, "density_g_per_cm3": 10.57, "volume_Å3_per_atom": 13.81, "magnetic_order": "none", "dimensions_of_bonding": 3, "is_polar": true, "nearest_neighbours_Å": {"V–Ru": 2.47, "Mo–Ru": 2.57, "Ru–Ru": 2.65}, "neighbours": {"V": "9 Ru at 2.47 to 2.81 Å, 2 V at 2.82 Å and 1 Mo at 2.91 Å [anticuboctahedron]", "Mo": "10 Ru at 2.57 to 2.81 Å and 2 V at 2.91 Å [anticuboctahedron]", "Ru1": "2 V at 2.54 Å, 8 Ru (4 at 2.66, 2 at 2.67 and 2 at 2.71 Å) and 2 Mo at 2.77 Å [anticuboctahedron]", "Ru2": "6 Ru (2 at 2.66, 2 at 2.74 and 2 at 2.77 Å), 2 Mo at 2.67 Å and 4 V (2 at 2.67 and 2 at 2.73 Å) [anticuboctahedron]", "Ru3": "4 V (2 at 2.47 and 2 at 2.81 Å), 2 Mo at 2.57 and 2.81 Å and 6 Ru at 2.65 to 2.89 Å [anticuboctahedron]"}, "lowest_mixture_of_other_formulas": [{"formula": "V3Ru5", "space_group": "Pbam", "share_of_atoms": 0.667, "formation_energy_eV_per_atom": -0.29, "structure_is_by_analogy": true}, {"formula": "MoRu3", "space_group": "P6_3/mmc", "share_of_atoms": 0.278, "formation_energy_eV_per_atom": -0.05, "structure_is_from": "the Materials Project"}, {"formula": "Mo", "share_of_atoms": 0.056}], "energy_above_that_mixture_meV_per_atom": 95}, "structure": {"cell": {"a": 5.544, "b": 8.649, "c": 9.214}, "sites": [["V", "8c", 0, 0.2214, 0], ["Mo", "4a", 0, 0, 0.3236], ["Ru", "4a", 0, 0, 0.8191], ["Ru", "8b", 0.25, 0.25, 0.246], ["Ru", "8d", 0.239, 0, 0.5628]], "relaxed_in": "r²SCAN", "before_relaxation": {"source": "a calculated one from the Alexandria database", "space_group": "Fmm2", "cell": {"a": 5.566, "b": 8.722, "c": 9.324}, "sites": [["V", "8c", 0, 0.2233, 0], ["Mo", "4a", 0, 0, 0.3264], ["Ru", "4a", 0, 0, 0.8218], ["Ru", "8b", 0.25, 0.25, 0.247], ["Ru", "8d", 0.2398, 0, 0.5662]]}}, "notes_on_the_results": {"notes": ["No lower state came from starting with parallel or opposed spins."]}, "run_times": {"relaxation_and_ground_state": ["The learned potential PET-OMat, first guess at the structure, which DFT may not use (8 atoms): 9 s on 4 vCPUs (AMD EPYC).", "r²SCAN single point, 15 runs (8 atoms): from 14 s (288 k-points, light settings) to 47 s (288 k-points, spin-polarised, light settings) on 4 vCPUs (Intel Xeon), summing to 8.0 min.", "r²SCAN single point, 5 runs (spin-polarised, light settings): from 8 s to 30 s (both of those: 16 atoms, 144 k-points) on 16 vCPUs, summing to 1.9 min.", "r²SCAN relaxation, 2 runs (8 atoms): 9 s (864 k-points, 4 steps) and 17 s (7×7×7 k-mesh, 5 steps) on 16 vCPUs.", "r²SCAN single point with band energies (8 atoms, 8×8×8 k-mesh, bands at 367 k-points): 19 s on 16 vCPUs (Intel Xeon).", "Together these used 74 vCPU-minutes."]}}